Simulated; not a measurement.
{"formula": "PtS", "space_group": "P4_2/mmc", "property": "phonon-limited carrier mobility", "of": {"carriers": "electrons"}, "method": {"name": "Iterated Boltzmann equation with all phonons and electron–phonon matrix elements in PBEsol at the structure given, dipoles and quadrupoles included, on bands that our own script fitted to HSE06's, with spin–orbit coupling in the bands but not in the permittivities", "program": "ABINIT 10.8.3, and our DFT code for HSE06's bands", "known_error": "It leaves out defects, dopants and two-phonon scattering, and in our tests on ten mobilities it gave 0.7 to 3.2 times the measured value, and typically 1.7 times."}, "notes": ["The conductivity mass is the harmonic mean over three axes.", "Values without an axis are means over directions."], "caution": "Some of these results are doubtful; see the notes after them.", "structure": {"cell": {"a": 3.495, "c": 6.112}, "sites": [["Pt", "2c", 0, 0.5, 0], ["S", "2e", 0, 0, 0.25]], "relaxed_in": "r²SCAN", "starting_structure": "a measured one from the Crystallography Open Database"}, "values": {"drift_mobility_300K_cm2_per_V_s": 410, "drift_mobility_by_axis_300K_cm2_per_V_s": {"a": 280, "c": 670}, "weighted_mobility_300K_cm2_per_V_s": 410, "diffusion_coefficient_300K_cm2_per_s": 11, "momentum_relaxation_time_300K_fs": 83, "acoustic_branches_share_of_resistance_to_nearest_5_percent": null, "conductivity_mass_300K_in_electron_masses": 0.36, "conductivity_mass_by_axis_300K_in_electron_masses": {"a": 0.48, "c": 0.24}, "density_of_states_mass_of_all_valleys_300K_in_electron_masses": 1.0, "effective_density_of_states_300K_1e19_per_cm3": 2.5, "modelled_seebeck_coefficient_at_1e18_per_cm3_300K_microvolt_per_K": -440, "modelled_highest_power_factor_300K_microwatt_per_cm_K2": 43, "electronic_permittivity": 11.6, "static_permittivity": 12.6, "highest_phonon_energy_meV": 57}, "ground_state": {"method": "r²SCAN", "program": "our DFT code", "energy_above_hull_meV_per_atom": 0, "magnetic_order": "none"}, "notes_on_the_results": {"notes": ["Along at least one direction, the mobility isn't converged.", "The electrons lie in four valleys near k = (0.27, 0, 0.5) in the cell's reciprocal vectors. The band's next minimum is 0.17 eV further from the gap, in one valley at M. The valleys' places and number are PBEsol's.", "The acoustic phonons (the three lowest branches) cause about 35% of the resistance, as found by a run with them alone.", "The permittivities are PBEsol's, with its gap widened by 1.19 eV, as much as HSE06 widens it between PBEsol's edges. 1/ε∞ − 1/ε₀, together with the polar phonons' energy, sets how strongly those of long wavelength scatter. At shorter wavelengths the scattering keeps more of PBEsol's own screening.", "The Seebeck coefficient and the power factor are from a model with these carriers alone, in which the conductivity is a power of the energy, fitted to the Boltzmann equation's solution. The power factor is the highest within the doping that the model covers, at about 3 × 10¹⁹ per cm³. The model leaves out scattering by dopants, screening by their carriers, and phonon drag. In our tests on 19 samples of seven crystals, within the doping that it covers, it gave 0.3 to 1.4 times the measured Seebeck coefficients, and typically 0.8 times. It gave 1.2 to 6 times four measured power factors. With a third as many wavevectors the power factor is 9% higher.", "With PBEsol's own bands (conductivity mass 1 mₑ) and electronic permittivity (15.7), the mobility would be about 0.29 times as high. On PBEsol's own bands the main kind of valley holds only 7% of the electrons, so the result rests on HSE06's offsets between the valleys. With a third as many wavevectors for the carriers, the mobility is 11% higher, so a finer mesh would probably lower it further. That is for the mean. The coarser mesh gives 350 in the basal plane and 660 along c, so the mobility isn't converged in the basal plane. That coarser mesh, or one like it, gave the acoustic phonons' share and the values on PBEsol's own bands, which may be far off, so the share isn't among the values.", "The remaining notes are on the crystal's structure and ground state.", "Learned potentials relaxed some other structures of this formula and put them higher, and DFT didn't calculate them, so one may still be lower.", "At its size, the gap in r²SCAN is typically 20 to 40% too narrow, by our tests, and can be under half the real one."]}, "run_times": {"this_property": ["ABINIT, PBEsol search for band valleys with its ground state (4 atoms, bands with spin–orbit coupling): 6.9 min on 32 vCPUs (AMD EPYC).", "ABINIT, PBEsol DFPT electron–phonon coupling with its ground state and iterative Boltzmann mobilities (4 atoms, 75-point q-mesh, k-meshes up to 42×42×36 near the band edge, bands with spin–orbit coupling): 57 min on 60 vCPUs (AMD EPYC)."]}}